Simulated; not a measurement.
{"conductor": "Cu (fcc)", "boundary": "Σ9 (114)[1-10] symmetric tilt boundary", "disorientation_deg": 38.9, "guest": "Si", "series": ["The resistance that guests add to the Σ9 (114)[1-10] symmetric tilt boundary of Cu (fcc)", "The resistance that Si adds to conductors' grain boundaries"], "method": "Landauer transmission at zero bias between two semi-infinite perfect crystals, from plane-wave PAW DFT in our DFT code, in r²SCAN, PBEsol and LAK (the meta-GGA of Lebeda, Aschebrock and Kümmel), all on one structure. The junction's potential comes from a slab of 128 atoms, with about 15 Å or more of each crystal, k-points that span 38 Å or more, a Gaussian smearing of 0.1 eV and no search for lower electronic states. Each crystal's potential comes from a bulk run of its own. The plane waves fade out smoothly around 450 eV in r²SCAN, 360 eV in PBEsol and 570 eV in LAK. The conductance per area, G, is averaged over the electrons' energies at 300 K, with the atoms at rest, and is summed over 1,414 inequivalent k-points in r²SCAN, which the program refined. With G₁ and G₂ the perfect crystals' ballistic conductances, the specific resistance is 1/G − (1/G₁ + 1/G₂)/2, a formula that takes the arriving electrons' directions to be randomised. 1 fΩ m² is 10⁻¹⁵ Ω m². Those sizes and methods are of the cell with 3.69 guests per nm². The clean boundary has the same cutoffs, in its own repeat.", "structure_found_by": "The clean boundary is flat, ordered and at 0 K. 12,279 trials on interatomic potentials, ranked by the learned potential PET-MAD, proposed its forms. r²SCAN relaxed the best in a periodic bicrystal, whose boundaries are about 11 Å apart, and this is the lowest that ended soundly, or the simplest that ties with it. It was then set between two perfect crystals at r²SCAN's lattice, which were held at the offset of that bicrystal's grains, and r²SCAN relaxed the 24 Å between them again, in a slab with about 7 Å or more of each. At 0.92 guests per nm², a learned potential proposed the guest's sites, r²SCAN relaxed 8 of them, and the lowest sound one was taken. Each denser cell starts from that site in a smaller repeat, with no new search, so it needn't be the lowest form at its coverage, and whether it would form wasn't calculated. Every cell was relaxed as a bicrystal with guests at one of its two boundaries, whose grains could part and slide, and then between perfect crystals as the clean one was. The guests are an ordered array, and not a random one. The dilute guest had no moment over 0.1 μB, so no cell has spin.", "tests": "On 15 ordered grain boundaries in 11 conductors, 25 Å of each crystal in the slab changed the resistance by at most 0.5%. Relaxing a region about 10 Å thicker around each of those boundaries changed its resistance by at most 2%. As a second code, SIESTA with TBtrans repeated 200 of our smaller ordered boundaries in PBEsol, on the same structures and by the same formula. Of those, 95 had a guest, and 183 were drawn at random. It gave no result on 2 more. Our DFT code's whole resistance differed from SIESTA's by a median 1.3%, and by at most 20%. In seven null tests, in which the guest was the host's own atom in a shaken supercell, the resistance came within 1.5% of the clean boundary's, and our margin for a real change is twice that. Without the refined run, what the guests add in the main method moved by a median 0.2% of the clean boundary's resistance, and by at most 3%, in 51 cells of 19 cases. A null test at copper's coherent twin was then 3.6% off, so without that run the margin is 7% at a boundary that reflects under a tenth.", "lab_check": "We found no usable measurement of what a known amount of an impurity adds to a boundary's resistance. On elemental metals' clean boundaries this method missed its lab check, as in earlier studies, since real polycrystals resisted up to several times as much.", "doubts": ["Some of these results are doubtful; see the notes after them."], "the_dilute_site": {"about": "In r²SCAN, PBEsol and RPBE, on r²SCAN's structures, scaled to each method's lattice, at a fixed length and at 0 K. A negative energy favours the boundary over the guest's lowest site in the bulk. In 20 tests, twice the area moved such an energy by about 0.04 eV on average (3 to 6% of the mean size), and by 0.2 eV at most. The lab check above isn't of these energies.", "sort": "in place of Cu", "distance_from_the_boundary's_plane_A": 0.02, "segregation_energy_eV": {"r²SCAN": -0.12, "PBEsol": -0.12, "RPBE": -0.09}}, "by_coverage": [{"guests_per_nm2": 0.92, "guests'_spacing_along_their_rows_and_between_those_A": [10.1, 10.7], "doubts": ["Some of these results are doubtful; see the notes after them."], "results": {"r²SCAN": {"specific_resistance_fOhm_m2": 0.159, "conductance_per_fOhm_m2": 0.9594, "perfect_crystal's_ballistic_conductance_per_fOhm_m2": 1.13, "percent_of_channels_reflected": 15.2, "program's_estimate_of_the_k_sum's_error_in_the_conductance_percent": 0.4}, "PBEsol": {"specific_resistance_fOhm_m2": 0.155, "conductance_per_fOhm_m2": 0.9651, "perfect_crystal's_ballistic_conductance_per_fOhm_m2": 1.13, "percent_of_channels_reflected": 14.9, "program's_estimate_of_the_k_sum's_error_in_the_conductance_percent": 0.4}, "LAK": {"specific_resistance_fOhm_m2": 0.167, "conductance_per_fOhm_m2": 0.95, "perfect_crystal's_ballistic_conductance_per_fOhm_m2": 1.13, "percent_of_channels_reflected": 15.9, "program's_estimate_of_the_k_sum's_error_in_the_conductance_percent": 0.4}}, "clean_boundary's_specific_resistance_fOhm_m2": {"r²SCAN": 0.118, "PBEsol": 0.118, "LAK": 0.122}, "added_resistance_fOhm_m2": {"r²SCAN": 0.041, "PBEsol": 0.037, "LAK": 0.045}, "added_as_percent_of_the_clean": {"r²SCAN": 35, "PBEsol": 32, "LAK": 37}, "agreement": "All 3 methods with a value have it raise the resistance, by 32% to 37%.", "in_r²SCAN": {"guest's_neighbours_within_1.25_times_its_shortest_bonds_A": {"Cu": [2.4, 2.4, 2.43, 2.43, 2.49, 2.49, 2.53, 2.53, 2.64, 2.64, 2.67, 2.67]}, "widening_over_the_clean_boundary_A": 0.01, "grains'_slide_from_the_start_A": 0.0, "largest_change_in_a_distance_under_3.5_A_from_the_start_A": 0.02, "guest's_Bader_charge_e": 0.11}, "notes_on_the_results": {"doubts": ["In r²SCAN and PBEsol and LAK this cell or the clean one lacks the second, refined self-consistent run, so their difference is less sure."]}}, {"guests_per_nm2": 3.69, "guests'_spacing_along_their_rows_and_between_those_A": [2.5, 10.7], "doubts": ["Some of these results are doubtful; see the notes after them."], "results": {"r²SCAN": {"specific_resistance_fOhm_m2": 0.288, "conductance_per_fOhm_m2": 0.8542, "perfect_crystal's_ballistic_conductance_per_fOhm_m2": 1.13, "percent_of_channels_reflected": 24.6, "program's_estimate_of_the_k_sum's_error_in_the_conductance_percent": 0.4}, "PBEsol": {"specific_resistance_fOhm_m2": 0.271, "conductance_per_fOhm_m2": 0.868, "perfect_crystal's_ballistic_conductance_per_fOhm_m2": 1.14, "percent_of_channels_reflected": 23.6, "program's_estimate_of_the_k_sum's_error_in_the_conductance_percent": 0.4}, "LAK": {"specific_resistance_fOhm_m2": 0.307, "conductance_per_fOhm_m2": 0.8388, "perfect_crystal's_ballistic_conductance_per_fOhm_m2": 1.13, "percent_of_channels_reflected": 25.8, "program's_estimate_of_the_k_sum's_error_in_the_conductance_percent": 0.3}}, "clean_boundary's_specific_resistance_fOhm_m2": {"r²SCAN": 0.118, "PBEsol": 0.118, "LAK": 0.122}, "added_resistance_fOhm_m2": {"r²SCAN": 0.17, "PBEsol": 0.154, "LAK": 0.185}, "added_as_percent_of_the_clean": {"r²SCAN": 144, "PBEsol": 131, "LAK": 152}, "agreement": "All 3 methods with a value have it raise the resistance, by 131% to 152%.", "in_r²SCAN": {"guest's_neighbours_within_1.25_times_its_shortest_bonds_A": {"Cu": [2.37, 2.37, 2.42, 2.42, 2.47, 2.47, 2.64, 2.64, 2.72, 2.72], "Si": [2.53, 2.53]}, "widening_over_the_clean_boundary_A": 0.03, "grains'_slide_from_the_start_A": 0.02, "largest_change_in_a_distance_under_3.5_A_from_the_start_A": 0.1, "guest's_Bader_charge_e": 0.13}, "notes_on_the_results": {"doubts": ["In r²SCAN and PBEsol and LAK this cell or the clean one lacks the second, refined self-consistent run, so their difference is less sure."]}}], "the_boundary": {"about": "In r²SCAN, for the clean boundary in the periodic bicrystal. A bond joins atoms within 3.05 Å. An atom is disturbed if its neighbours lie, as a root mean square, over a tenth of the shortest bond from their places in either grain. The grains are distorted even in their middles, so the bicrystal's two boundaries interact. ", "lattice_constants_A": [3.576, 3.576, 3.576], "energy_J_m2": 0.664, "excess_volume_A3_per_A2": 0.12, "repeat's_area_A2": 27.1, "the_boundary's_plane_is": "a glide plane", "disturbed_atoms_per_nm2": 51.6, "net_bonds_missing_per_nm2": 7.4, "shortest_distances_A": {"bicrystal": {"Cu–Cu": 2.41}, "bulk": {"Cu–Cu": 2.53}}}, "structure_at_3.69_guests_per_nm2": {"guest's_place_among_the_atoms_between_counted_from_0": 27, "repeat_in_the_plane_A": [[2.5284, 0.0, 0.0], [0.0, 10.727, 0.0]], "lower_crystal": {"fills_the_heights_below_A": -0.368, "vectors_A": [[-2.5284, 0.0, 0.0], [0.0, -10.727, 0.0], [1.2642, -4.1716, 0.4214]], "atoms_A": [["Cu", 1.898, 8.036, 5.742]]}, "atoms_between_A": [["Cu", 1.898, 2.085, -0.159], ["Cu", 0.633, 8.63, 0.253], ["Cu", 1.898, 4.469, 0.696], ["Cu", 0.633, 0.295, 1.088], ["Cu", 1.898, 6.845, 1.523], ["Cu", 0.633, 2.688, 1.949], ["Cu", 1.898, 9.225, 2.338], ["Cu", 0.633, 5.074, 2.815], ["Cu", 1.898, 0.888, 3.174], ["Cu", 0.633, 7.446, 3.63], ["Cu", 1.898, 3.293, 4.06], ["Cu", 0.633, 9.812, 4.422], ["Cu", 1.897, 5.695, 4.944], ["Cu", 0.633, 1.479, 5.249], ["Cu", 1.897, 8.037, 5.756], ["Cu", 0.633, 3.924, 6.156], ["Cu", 1.897, 10.392, 6.489], ["Cu", 0.633, 6.301, 7.125], ["Cu", 1.897, 2.107, 7.287], ["Cu", 0.633, 8.611, 7.893], ["Cu", 1.897, 4.503, 8.279], ["Cu", 0.633, 0.311, 8.498], ["Cu", 0.633, 2.603, 9.35], ["Cu", 1.897, 6.845, 9.434], ["Cu", 1.897, 9.432, 9.944], ["Cu", 0.633, 4.747, 10.442], ["Cu", 0.633, 0.732, 10.893], ["Si", 0.633, 8.134, 11.476], ["Cu", 1.897, 2.731, 11.54], ["Cu", 1.897, 6.139, 12.004], ["Cu", 1.897, 10.193, 12.544], ["Cu", 0.633, 4.167, 13.036], ["Cu", 0.633, 1.541, 13.533], ["Cu", 1.897, 8.023, 13.598], ["Cu", 1.897, 5.733, 14.462], ["Cu", 0.633, 9.916, 14.705], ["Cu", 1.897, 3.289, 15.035], ["Cu", 0.633, 7.517, 15.676], ["Cu", 1.897, 0.986, 15.845], ["Cu", 0.633, 5.064, 16.463], ["Cu", 1.897, 9.329, 16.816], ["Cu", 0.633, 2.716, 17.195], ["Cu", 1.897, 6.877, 17.712], ["Cu", 0.633, 0.372, 18.02], ["Cu", 1.897, 4.484, 18.535], ["Cu", 0.633, 8.69, 18.905], ["Cu", 1.897, 2.119, 19.324], ["Cu", 0.633, 6.282, 19.787], ["Cu", 1.897, 10.471, 20.147], ["Cu", 0.633, 3.891, 20.62], ["Cu", 1.897, 8.08, 21.012], ["Cu", 0.633, 1.512, 21.436], ["Cu", 1.897, 5.684, 21.871], ["Cu", 0.633, 9.859, 22.263], ["Cu", 1.897, 3.292, 22.707], ["Cu", 0.633, 7.474, 23.118]], "upper_crystal": {"fills_the_heights_above_A": 23.327, "vectors_A": [[2.5284, 0.0, 0.0], [0.0, 10.727, 0.0], [-1.2642, 4.1716, 0.4214]], "atoms_A": [["Cu", 0.633, 2.696, 17.217]]}}, "notes_on_the_results": {"doubts": ["Few or none of the search's random starts led straight to this form, so a lower one may well exist."]}, "run_times": ["r²SCAN relaxation between two leads, in our DFT code (90 atoms): 10 s on one H200.", "r²SCAN relaxation of a bicrystal and its third vector, in our DFT code, 2 runs (216 atoms): 149 to 345 s each on 32 vCPUs (AMD EPYC 9755, Intel Xeon).", "r²SCAN relaxation between two leads, in our DFT code, in which at least one calculation stopped for want of memory: 1,025 s on 32 vCPUs (AMD EPYC).", "r²SCAN relaxation between two leads, in our DFT code (360 atoms): 39 s on one H100.", "r²SCAN transmission in our DFT code, 2 runs (128 to 512 atoms): 85 to 1,078 s each on one H100.", "PBEsol transmission in our DFT code, 2 runs (128 to 512 atoms): 89 to 983 s each on one H100.", "LAK transmission in our DFT code, 2 runs (128 to 512 atoms): 95 to 1,827 s each on one H100.", "r²SCAN relaxation of a bicrystal and its third vector, in our DFT code, 2 runs (54 atoms): 28 to 73 s each on 16 vCPUs (AMD EPYC, Intel Xeon).", "r²SCAN relaxation between two leads, in our DFT code (90 atoms): 97 s on 32 vCPUs (AMD EPYC).", "r²SCAN transmission in our DFT code (128 atoms): 2,461 s on 32 vCPUs (AMD EPYC 9755).", "PBEsol transmission in our DFT code (128 atoms): 2,506 s on 32 vCPUs (AMD EPYC 9755).", "LAK transmission in our DFT code (128 atoms): 3,011 s on 32 vCPUs (AMD EPYC 9755)."]}